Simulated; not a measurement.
{"material": "amorphous Hf₉₅Al₅ oxide", "family": "amorphous high-κ oxides", "design": {"base": "Hf", "second": "Al", "second_percent": 5, "third": null, "third_percent": 0, "fourth": null, "fourth_percent": 0, "nitrogen": 0}, "nominal_atomic_percent": {"Al": 1.68, "Hf": 31.93, "O": 66.39}, "method": "One cell of this glass, which learned potentials quenched from the melt and DFT then relaxed. One cell's values scatter about the glass's. Springs kept the hot anions from pairing. So fast a quench leaves more disorder than a real glass has, and the composition may really crystallise or unmix. VASP then calculated the cells in r²SCAN+rVV10 at one k-point, without spin. A cell counts as relaxed if no force is over 0.15 eV/Å. A learned potential proposes how the ions follow a strain or a field, and directions in which it slides are pinned. That can leave one cell's modulus a fifth too high. The moduli are Voigt's averages, an upper bound. Neighbours are counted within 1.32 times the cation's usual distance to its three nearest anions, and their means are over the cations. The mean bond length averages each kind of bond's median. The formation energy is from the elements' crystals and molecules, whose runs had their own cutoff and k-meshes, with no correction. The electrons' responses are plain r²SCAN's. The spectrum is of independent electrons on a finer mesh, with the empty bands raised by HSE06's shift. Tauc's line is fitted where α is 30,000 to 200,000 per cm, and no gap is given where it ends well below the cells' lowest transitions. The index is at 633 nm, from ε∞ in a finite field, with that spectrum's dispersion.", "check_against_measurements": {"summary": "Against measurements on dense films and bulk glasses of oxides and oxynitrides, this method's mean error, and its root-mean-square error in a change, were: density 1% low and 5% (45 cases); Young's modulus 18% low and 21% (29 cases); index 1% high and 3% (34 cases); dielectric constant κ 3% low and 37% (76 cases); Tauc gap 13% low and 23% (31 cases, and 1 with no value). Over amorphous materials of all sorts, they were 1% high and 2% for 50 bond lengths, and 1% high and 13% for 53 coordination numbers. No formation energy or thermal conductivity was compared.", "properties": {"density": {"bar": "met", "least_change_taken_as_resolved": "12%"}, "Young's modulus": {"bar": "missed, with an error in a change of 21% (23% among films), against a bar of 11% and 64% for predicting no change", "least_change_taken_as_resolved": "26%"}, "refractive index": {"bar": "missed, with an error in a change of 4.1% among films, against a bar of 3.5% and 19% for predicting no change", "least_change_taken_as_resolved": "7%"}, "dielectric constant κ": {"bar": "missed, with an error in a change of 37% (45% among films), against a bar of 15% and 90% for predicting no change", "least_change_taken_as_resolved": "57%"}, "Tauc gap": {"bar": "missed, with an error in a change of 23%, against a bar of 9% and 39% for predicting no change", "least_change_taken_as_resolved": "26%"}, "mean bond length": {"bar": "missed, with an error in a change of 2.7% among films, against a bar of 2% and 22% for predicting no change", "least_change_taken_as_resolved": "4%"}, "mean coordination number": {"bar": "missed, with an error in a change of 13% (15% among films), against a bar of 10% and 69% for predicting no change", "least_change_taken_as_resolved": "17%"}}}, "atoms_in_the_cell": {"Al": 2, "Hf": 32, "O": 67}, "density_g_per_cm3": 9.393, "youngs_modulus_gpa": 181.989, "mean_coordination": 6.5, "mean_bond_length_angstrom": 2.098, "formation_energy_ev_per_atom": -3.717, "static_dielectric_constant": 17.174, "refractive_index": 2.089, "tauc_gap_ev": 5.557, "bulk_modulus_gpa": 157.077, "shear_modulus_gpa": 69.626, "electronic_dielectric_constant": 4.24, "hse06_gap_between_levels_at_gamma_ev": 5.332, "failures": [], "structure_from_the_learned_potential": {"cubic_cell_side_angstrom": 10.683, "positions_angstrom": {"Al": [[8.825, 6.033, 0.659], [1.454, 5.758, 7.306]], "Hf": [[9.46, 0.991, 1.486], [6.491, 3.323, 0.298], [1.425, 6.828, 10.557], [8.406, 0.975, 9.007], [3.134, 8.47, 2.902], [9.42, 6.493, 5.923], [1.359, 10.036, 6.315], [6.782, 4.733, 5.63], [9.773, 4.402, 8.74], [3.289, 2.631, 6.253], [9.512, 8.178, 8.728], [3.808, 0.926, 1.062], [8.564, 3.507, 3.353], [1.277, 1.353, 9.432], [6.677, 5.767, 8.748], [3.111, 5.504, 2.413], [1.274, 4.461, 4.701], [10.207, 2.214, 6.225], [4.878, 2.891, 3.466], [3.998, 8.291, 8.379], [3.335, 3.968, 9.764], [6.492, 0.032, 2.731], [4.582, 0.843, 8.715], [4.566, 10.058, 5.529], [6.722, 1.498, 6.229], [1.566, 0.56, 3.471], [8.489, 9.49, 5.822], [9.088, 8.64, 2.678], [6.628, 8.857, 10.607], [6.188, 6.072, 2.557], [4.019, 6.391, 5.806], [0.722, 3.615, 1.083]], "O": [[10.332, 5.308, 10.643], [4.494, 7.015, 2.085], [5.383, 10.104, 1.047], [4.71, 1.149, 6.752], [7.69, 9.583, 3.931], [0.886, 1.034, 7.501], [6.588, 1.578, 8.288], [3.265, 1.739, 2.824], [0.653, 1.766, 2.085], [6.608, 4.0, 3.595], [1.515, 2.587, 5.358], [2.051, 9.264, 4.476], [5.678, 7.394, 9.414], [1.952, 7.242, 1.761], [7.048, 7.679, 1.649], [8.666, 0.656, 6.714], [10.427, 9.158, 7.142], [2.949, 0.292, 9.925], [0.494, 3.195, 9.718], [0.671, 6.151, 5.604], [1.116, 4.755, 2.729], [7.53, 4.958, 1.397], [10.216, 0.663, 10.189], [8.19, 6.919, 9.86], [5.216, 3.285, 5.643], [9.602, 6.954, 1.895], [8.202, 7.852, 6.952], [5.728, 6.183, 4.543], [2.396, 4.967, 0.598], [5.275, 4.621, 9.774], [3.155, 9.936, 7.412], [4.832, 9.479, 3.61], [10.424, 10.132, 2.523], [7.991, 2.935, 5.551], [9.536, 8.097, 4.655], [7.815, 4.26, 9.622], [8.089, 9.615, 9.291], [8.048, 10.026, 1.359], [0.104, 8.24, 10.154], [8.148, 1.522, 2.998], [2.562, 10.17, 1.965], [4.848, 2.178, 10.238], [5.698, 1.876, 1.853], [8.416, 5.469, 4.513], [3.051, 2.536, 8.271], [2.653, 7.157, 7.185], [4.759, 8.189, 6.325], [2.958, 6.716, 4.138], [7.8, 1.755, 0.062], [3.302, 4.107, 3.972], [9.282, 2.531, 8.108], [5.734, 1.126, 4.359], [2.759, 4.721, 6.358], [5.331, 9.778, 9.127], [2.433, 2.49, 0.32], [2.903, 7.881, 9.893], [6.543, 10.14, 6.163], [10.192, 3.407, 4.457], [5.512, 5.554, 7.097], [8.118, 5.224, 7.209], [2.089, 5.336, 8.939], [4.874, 4.435, 1.853], [2.915, 0.716, 5.224], [10.413, 6.391, 7.997], [9.468, 3.218, 1.562], [0.211, 4.089, 7.024], [0.112, 0.436, 5.071]]}}, "structure_relaxed_by_dft": {"cubic_cell_side_angstrom": 10.653, "positions_angstrom": {"Al": [[8.807, 6.018, 0.67], [1.436, 5.739, 7.284]], "Hf": [[9.43, 0.985, 1.469], [6.466, 3.311, 0.307], [1.42, 6.799, 10.523], [8.381, 0.984, 8.971], [3.128, 8.441, 2.894], [9.389, 6.47, 5.908], [1.356, 10.0, 6.304], [6.759, 4.708, 5.626], [9.746, 4.392, 8.715], [3.257, 2.606, 6.224], [9.478, 8.159, 8.716], [3.792, 0.909, 1.063], [8.533, 3.518, 3.304], [1.278, 1.345, 9.392], [6.656, 5.751, 8.728], [3.122, 5.483, 2.402], [1.261, 4.462, 4.68], [10.16, 2.216, 6.183], [4.866, 2.875, 3.457], [3.997, 8.272, 8.353], [3.329, 3.946, 9.739], [6.482, 0.025, 2.719], [4.568, 0.85, 8.685], [4.549, 10.026, 5.507], [6.695, 1.493, 6.203], [1.544, 0.572, 3.464], [8.464, 9.466, 5.811], [9.078, 8.605, 2.674], [6.613, 8.836, 10.569], [6.197, 6.048, 2.581], [3.993, 6.357, 5.795], [0.727, 3.601, 1.071]], "O": [[10.307, 5.296, 10.609], [4.506, 6.992, 2.097], [5.362, 10.063, 1.038], [4.691, 1.142, 6.72], [7.683, 9.572, 3.921], [0.888, 1.041, 7.461], [6.561, 1.591, 8.259], [3.249, 1.743, 2.816], [0.647, 1.765, 2.08], [6.581, 3.991, 3.592], [1.487, 2.571, 5.305], [2.074, 9.238, 4.486], [5.659, 7.375, 9.382], [1.969, 7.211, 1.748], [7.065, 7.646, 1.663], [8.635, 0.666, 6.689], [10.384, 9.145, 7.141], [2.942, 0.281, 9.901], [0.506, 3.187, 9.675], [0.668, 6.156, 5.584], [1.13, 4.735, 2.708], [7.547, 4.921, 1.433], [10.178, 0.673, 10.148], [8.16, 6.904, 9.851], [5.199, 3.267, 5.635], [9.606, 6.905, 1.917], [8.174, 7.823, 6.943], [5.688, 6.152, 4.543], [2.401, 4.946, 0.591], [5.264, 4.617, 9.756], [3.147, 9.924, 7.403], [4.83, 9.453, 3.591], [10.404, 10.106, 2.517], [7.972, 2.933, 5.533], [9.512, 8.075, 4.65], [7.802, 4.255, 9.615], [8.063, 9.599, 9.262], [8.03, 9.99, 1.351], [0.102, 8.226, 10.141], [8.121, 1.53, 2.98], [2.545, 10.141, 1.966], [4.826, 2.186, 10.214], [5.681, 1.859, 1.846], [8.358, 5.48, 4.486], [3.036, 2.516, 8.245], [2.63, 7.142, 7.167], [4.733, 8.161, 6.298], [2.94, 6.689, 4.125], [7.758, 1.731, 0.06], [3.307, 4.099, 3.977], [9.258, 2.536, 8.076], [5.717, 1.115, 4.344], [2.734, 4.697, 6.344], [5.328, 9.758, 9.099], [2.421, 2.468, 0.314], [2.897, 7.863, 9.865], [6.519, 10.103, 6.151], [10.144, 3.434, 4.427], [5.482, 5.526, 7.087], [8.096, 5.203, 7.195], [2.075, 5.315, 8.911], [4.878, 4.411, 1.841], [2.904, 0.722, 5.208], [10.38, 6.377, 7.976], [9.443, 3.192, 1.522], [0.206, 4.096, 6.977], [0.092, 0.42, 5.06]]}}, "run_times": ["melt and quench on the learned potential PET-MAD-S 1.6 (with VASP's single points, to correct its pressure), 3 runs (101 atoms): 6,674 to 7,346 s each on 4 vCPUs (AMD EPYC).", "r²SCAN+rVV10 relaxation in VASP, 6 runs (99 to 101 atoms): 269 to 659 s each on 16 vCPUs (AMD EPYC, Intel Xeon).", "r²SCAN response to a field in VASP, 4 runs (101 atoms): 772 to 1,268 s each on 16 vCPUs (AMD EPYC, Intel Xeon).", "r²SCAN+rVV10 force constants in VASP, 4 runs (101 atoms): 561 to 758 s each on 16 vCPUs (AMD EPYC).", "r²SCAN+rVV10 elastic constants in VASP, 6 runs (99 to 101 atoms): 728 to 1,464 s each on 16 vCPUs (AMD EPYC, Intel Xeon).", "HSE06 levels in VASP, 4 runs (101 atoms): 151 to 375 s each on 16 vCPUs (AMD EPYC, Intel Xeon).", "r²SCAN optical spectrum in VASP, 4 runs (101 atoms): 774 to 1,118 s each on 16 vCPUs (AMD EPYC, Intel Xeon).", "melt and quench on the learned potential PET-MAD-S 1.6, 3 runs (99 to 101 atoms): 3,084 to 4,053 s each on 4 vCPUs (Intel Xeon)."]}